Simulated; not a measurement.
{"formula": "Cs2LiGeBr5", "space_group": "Cmc2_1", "property": "refractive index and optical absorption", "method": {"name": "r²SCAN+rVV10 by independent particles, moved to HSE06's gap, without excitons, local fields, phonons or spin–orbit coupling", "program": "dft", "known_error": "In our tests on 54 crystals with direct gaps over 1.2 eV, it missed the refractive index measured below the gap by 3% on average, while Abbe numbers were about a quarter too high, and absorption near the edge was often only half the measured."}, "notes": ["The onsets share the error of HSE06's gap. In our tests on 31 oxides and halides of Zn, Cd, Ga, In, Ge, Sn or Sb, HSE06's gap was nearly always narrower than the measured one, by 0.55 eV on average.", "Coordinates of k are in the reciprocal axes of the conventional cell.", "The remaining notes are on the crystal's structure and ground state.", "The gap of a halide in r²SCAN+rVV10 is typically 25 to 35% too narrow, by our tests."], "values": {"refractive_index_at_long_wavelengths": 1.89, "electronic_permittivity": 3.59, "refractive_index_at_589_nm": 1.96, "refractive_index_at_589_nm_by_polarisation": {"along a": 2.0, "along b": 1.96, "along c": 1.93}, "birefringence_at_long_wavelengths": 0.059, "birefringence_at_589_nm": 0.07, "abbe_number": 18, "onset_of_direct_absorption_at_1_per_μm_eV": 3.65, "onset_above_band_gap_eV": 0.33, "onset_of_direct_absorption_at_10_per_μm_eV": 4.45, "direct_absorption_at_589_nm_per_μm": 0, "efficiency_of_an_ideal_solar_cell_0.5_μm_thick_by_direct_absorption_percent": 0.6}, "structure": {"cell": {"a": 4.322, "b": 20.305, "c": 14.147}, "sites": [["Cs", "4a", 0, 0.1009, 0], ["Cs", "4a", 0, 0.1314, 0.3887], ["Li", "4a", 0, 0.432, 0.2263], ["Ge", "4a", 0, 0.2136, 0.6708], ["Br", "4a", 0, 0.0632, 0.6329], ["Br", "4a", 0, 0.2758, 0.0415], ["Br", "4a", 0, 0.3093, 0.3054], ["Br", "4a", 0, 0.3397, 0.6908], ["Br", "4a", 0, 0.4985, 0.3699]], "relaxed_in": "r²SCAN+rVV10", "starting_structure": "a calculated one from the Alexandria database"}, "ground_state": {"method": "r²SCAN+rVV10", "program": "dft", "energy_above_hull_meV_per_atom": 46, "magnetic_order": "none"}, "notes_on_the_results": {"notes": ["Every transition is moved up by 0.59 eV, which makes the least direct gap 3.65 eV, as in HSE06. The band gap in HSE06 is 3.33 eV, and without phonons nothing is absorbed between the two.", "The transition across r²SCAN+rVV10's least direct gap, at the zone-boundary point k = (0, 1, 0), is weak: its Kane energy 2|p|²/m is 0.56 eV, as a mean over polarisations (0.00 along a, 0.00 along b and 1.7 along c). The first transition at that point whose mean Kane energy is 1 eV or more lies 1.24 eV higher.", "Some polarisation reaches 1 per μm at 3.65 eV, and at 4.12 eV all of them do, a spread of 0.47 eV. By axis, it is first reached at 4.12 eV along a, 4.07 eV along b and 3.65 eV along c.", "Up to 11 eV, the mean ε₂, smoothed by 0.1 eV, has peaks of 5.8 at 5.1 eV, 5.2 at 6.2 eV and 3.7 at 8.8 eV."]}, "run_times": {"this_property": ["HSE06 single point with band energies (18 atoms, 20 k-points, bands at 4 k-points): 34 s on 32 vCPUs (Intel Xeon).", "r²SCAN+rVV10 single point with independent-particle optics (18 atoms, 40 k-points, 20-point k-mesh for the optics, 176 bands, k·p interpolation between the k-points): 3.0 min on 4 vCPUs (Intel Xeon).", "r²SCAN+rVV10 single point with independent-particle optics (18 atoms, 40 k-points, 1 k-point for the optics, 43 empty bands): 2.2 min on 4 vCPUs (Intel Xeon).", "Together these used 39 vCPU-minutes."]}}